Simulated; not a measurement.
{"material": "amorphous Al₆₀Hf₂₆Sr₁₄ oxide", "family": "amorphous high-κ oxides", "design": {"base": "Al", "second": "Hf", "second_percent": 26, "third": "Sr", "third_percent": 14, "fourth": null, "fourth_percent": 0, "nitrogen": 0}, "nominal_atomic_percent": {"Al": 23.44, "Hf": 10.16, "O": 60.94, "Sr": 5.47}, "method": "One cell of this glass, which learned potentials quenched from the melt and DFT then relaxed. One cell's values scatter about the glass's. Springs kept the hot anions from pairing. So fast a quench leaves more disorder than a real glass has, and the composition may really crystallise or unmix. VASP then calculated the cells in r²SCAN+rVV10 at one k-point, without spin. A cell counts as relaxed if no force is over 0.15 eV/Å. A learned potential proposes how the ions follow a strain or a field, and directions in which it slides are pinned. That can leave one cell's modulus a fifth too high. The moduli are Voigt's averages, an upper bound. Neighbours are counted within 1.32 times the cation's usual distance to its three nearest anions, and their means are over the cations. The mean bond length averages each kind of bond's median. The formation energy is from the elements' crystals and molecules, whose runs had their own cutoff and k-meshes, with no correction. The electrons' responses are plain r²SCAN's. The spectrum is of independent electrons on a finer mesh, with the empty bands raised by HSE06's shift. Tauc's line is fitted where α is 30,000 to 200,000 per cm, and no gap is given where it ends well below the cells' lowest transitions. The index is at 633 nm, from ε∞ in a finite field, with that spectrum's dispersion.", "check_against_measurements": {"summary": "Against measurements on dense films and bulk glasses of oxides and oxynitrides, this method's mean error, and its root-mean-square error in a change, were: density 1% low and 5% (45 cases); Young's modulus 18% low and 21% (29 cases); index 1% high and 3% (34 cases); dielectric constant κ 3% low and 37% (76 cases); Tauc gap 13% low and 23% (31 cases, and 1 with no value). Over amorphous materials of all sorts, they were 1% high and 2% for 50 bond lengths, and 1% high and 13% for 53 coordination numbers. No formation energy or thermal conductivity was compared.", "properties": {"density": {"bar": "met", "least_change_taken_as_resolved": "12%"}, "Young's modulus": {"bar": "missed, with an error in a change of 21% (23% among films), against a bar of 11% and 64% for predicting no change", "least_change_taken_as_resolved": "26%"}, "refractive index": {"bar": "missed, with an error in a change of 4.1% among films, against a bar of 3.5% and 19% for predicting no change", "least_change_taken_as_resolved": "7%"}, "dielectric constant κ": {"bar": "missed, with an error in a change of 37% (45% among films), against a bar of 15% and 90% for predicting no change", "least_change_taken_as_resolved": "57%"}, "Tauc gap": {"bar": "missed, with an error in a change of 23%, against a bar of 9% and 39% for predicting no change", "least_change_taken_as_resolved": "26%"}, "mean bond length": {"bar": "missed, with an error in a change of 2.7% among films, against a bar of 2% and 22% for predicting no change", "least_change_taken_as_resolved": "4%"}, "mean coordination number": {"bar": "missed, with an error in a change of 13% (15% among films), against a bar of 10% and 69% for predicting no change", "least_change_taken_as_resolved": "17%"}}}, "atoms_in_the_cell": {"Al": 24, "Hf": 10, "O": 62, "Sr": 6}, "density_g_per_cm3": 5.144, "youngs_modulus_gpa": 117.613, "mean_coordination": 5.3, "mean_bond_length_angstrom": 2.046, "formation_energy_ev_per_atom": -3.365, "static_dielectric_constant": 10.598, "refractive_index": 1.792, "tauc_gap_ev": 5.734, "bulk_modulus_gpa": 94.408, "shear_modulus_gpa": 45.503, "electronic_dielectric_constant": 3.143, "hse06_gap_between_levels_at_gamma_ev": 5.252, "failures": [], "structure_from_the_learned_potential": {"cubic_cell_side_angstrom": 10.859, "positions_angstrom": {"Al": [[0.396, 10.798, 7.035], [8.879, 3.343, 5.18], [4.398, 10.208, 5.052], [3.775, 7.581, 5.7], [7.806, 7.953, 0.614], [1.519, 0.953, 3.944], [6.847, 8.955, 9.137], [8.857, 6.636, 4.463], [10.582, 7.864, 6.149], [0.76, 2.885, 0.897], [7.371, 0.803, 4.149], [8.95, 9.573, 5.14], [3.467, 2.459, 4.693], [6.256, 5.185, 5.577], [9.499, 4.289, 2.494], [6.452, 3.518, 8.377], [10.761, 4.929, 6.66], [3.112, 5.079, 5.341], [6.96, 8.157, 6.197], [8.884, 9.701, 2.367], [1.337, 2.657, 6.183], [4.373, 1.394, 7.421], [0.594, 0.083, 1.604], [6.772, 3.418, 2.88]], "Hf": [[10.145, 2.68, 8.566], [4.366, 8.062, 0.528], [1.712, 8.149, 3.582], [1.707, 7.002, 8.711], [2.802, 3.269, 9.197], [6.274, 8.369, 3.309], [7.656, 0.821, 7.457], [6.539, 5.297, 0.725], [10.484, 6.609, 1.06], [2.801, 10.279, 9.615]], "O": [[5.958, 10.482, 4.031], [1.122, 10.163, 3.123], [8.473, 6.255, 0.296], [4.35, 10.066, 0.012], [8.077, 2.496, 8.736], [6.014, 2.004, 7.447], [4.018, 4.016, 4.229], [1.11, 0.85, 5.749], [1.75, 2.693, 4.372], [0.101, 7.516, 4.498], [8.881, 10.784, 3.831], [1.274, 9.873, 8.255], [6.983, 6.701, 4.863], [6.954, 10.667, 9.001], [3.486, 1.2, 8.963], [7.223, 9.503, 1.695], [7.06, 4.026, 4.492], [8.378, 8.498, 9.81], [3.351, 2.469, 6.438], [1.27, 2.469, 8.064], [9.806, 0.642, 7.882], [9.481, 3.005, 3.596], [9.383, 5.192, 5.506], [5.468, 4.001, 1.876], [1.488, 10.542, 0.17], [6.104, 7.997, 10.439], [6.824, 4.773, 7.171], [3.032, 7.465, 7.273], [9.419, 5.978, 2.903], [4.513, 10.724, 6.677], [0.267, 6.705, 7.247], [9.742, 0.001, 1.271], [7.95, 1.748, 5.557], [2.964, 8.152, 9.901], [0.065, 4.444, 1.416], [7.967, 3.934, 1.625], [10.478, 2.324, 10.524], [4.655, 3.651, 8.774], [10.234, 4.616, 8.365], [6.837, 1.688, 2.721], [4.415, 8.625, 2.468], [6.518, 7.841, 7.824], [6.664, 7.015, 1.923], [4.609, 5.826, 6.024], [8.821, 7.716, 6.125], [4.55, 6.049, 0.409], [7.591, 9.934, 6.211], [9.542, 8.342, 1.399], [6.777, 4.656, 9.763], [2.371, 3.197, 0.27], [10.48, 9.589, 6.037], [2.991, 9.066, 4.912], [5.346, 8.449, 5.305], [0.19, 7.201, 10.09], [1.053, 1.658, 2.164], [1.627, 4.558, 6.186], [3.492, 0.802, 4.032], [2.824, 6.577, 4.412], [10.331, 3.064, 6.347], [8.417, 8.435, 3.801], [1.479, 7.143, 1.875], [2.417, 5.25, 9.06]], "Sr": [[4.828, 0.432, 1.946], [3.162, 4.885, 2.011], [10.288, 9.692, 9.919], [8.54, 6.237, 8.665], [4.843, 6.105, 8.561], [8.197, 1.71, 0.445]]}}, "structure_relaxed_by_dft": {"cubic_cell_side_angstrom": 10.844, "positions_angstrom": {"Al": [[0.4, 10.795, 7.017], [8.869, 3.35, 5.172], [4.394, 10.189, 5.049], [3.765, 7.575, 5.702], [7.787, 7.938, 0.626], [1.516, 0.972, 3.93], [6.826, 8.944, 9.146], [8.852, 6.635, 4.454], [10.578, 7.863, 6.133], [0.752, 2.878, 0.892], [7.363, 0.802, 4.144], [8.94, 9.56, 5.131], [3.49, 2.452, 4.694], [6.241, 5.176, 5.551], [9.487, 4.284, 2.485], [6.453, 3.515, 8.356], [10.749, 4.93, 6.651], [3.117, 5.072, 5.339], [6.948, 8.151, 6.196], [8.866, 9.691, 2.363], [1.342, 2.665, 6.17], [4.369, 1.385, 7.424], [0.58, 0.081, 1.603], [6.757, 3.406, 2.864]], "Hf": [[10.133, 2.682, 8.555], [4.334, 8.035, 0.538], [1.723, 8.144, 3.569], [1.689, 6.973, 8.702], [2.806, 3.247, 9.188], [6.265, 8.341, 3.32], [7.647, 0.818, 7.437], [6.53, 5.289, 0.716], [10.467, 6.598, 1.052], [2.794, 10.244, 9.603]], "O": [[5.954, 10.466, 4.03], [1.123, 10.152, 3.121], [8.462, 6.242, 0.301], [4.355, 10.033, 0.006], [8.069, 2.51, 8.708], [6.007, 1.996, 7.441], [4.06, 4.012, 4.247], [1.102, 0.868, 5.728], [1.779, 2.713, 4.356], [0.099, 7.513, 4.479], [8.872, 10.774, 3.823], [1.273, 9.865, 8.238], [6.97, 6.695, 4.848], [6.962, 10.658, 9.004], [3.481, 1.186, 8.959], [7.203, 9.478, 1.697], [7.061, 4.022, 4.471], [8.361, 8.484, 9.81], [3.351, 2.462, 6.441], [1.273, 2.455, 8.049], [9.791, 0.649, 7.862], [9.491, 3.007, 3.595], [9.368, 5.195, 5.504], [5.455, 3.974, 1.851], [1.483, 10.521, 0.175], [6.088, 7.97, 10.442], [6.817, 4.76, 7.141], [3.022, 7.458, 7.275], [9.401, 5.971, 2.897], [4.517, 10.701, 6.68], [0.263, 6.699, 7.231], [9.711, 0.005, 1.26], [7.934, 1.754, 5.548], [2.943, 8.13, 9.887], [0.063, 4.448, 1.397], [7.958, 3.925, 1.615], [10.45, 2.306, 10.515], [4.662, 3.633, 8.778], [10.235, 4.62, 8.361], [6.831, 1.676, 2.709], [4.39, 8.596, 2.484], [6.506, 7.832, 7.824], [6.651, 6.989, 1.931], [4.607, 5.835, 6.018], [8.809, 7.721, 6.106], [4.536, 6.03, 0.4], [7.573, 9.927, 6.198], [9.536, 8.331, 1.413], [6.78, 4.66, 9.733], [2.367, 3.18, 0.275], [10.464, 9.587, 6.03], [2.977, 9.06, 4.92], [5.332, 8.441, 5.303], [0.176, 7.208, 10.066], [1.037, 1.658, 2.167], [1.63, 4.559, 6.182], [3.498, 0.793, 4.033], [2.817, 6.568, 4.41], [10.319, 3.069, 6.34], [8.396, 8.43, 3.795], [1.491, 7.137, 1.86], [2.408, 5.225, 9.05]], "Sr": [[4.83, 0.418, 1.943], [3.153, 4.866, 2.012], [10.262, 9.695, 9.889], [8.522, 6.225, 8.653], [4.836, 6.091, 8.559], [8.141, 1.689, 0.405]]}}, "run_times": ["melt and quench on the learned potential PET-MAD-S 1.6 (with VASP's single points, to correct its pressure), 6 runs (97 to 103 atoms): 5,842 to 9,343 s each on 4 vCPUs (AMD EPYC).", "r²SCAN+rVV10 relaxation in VASP, 6 runs (97 to 103 atoms): 279 to 1,542 s each on 16 vCPUs (AMD EPYC, Intel Xeon).", "r²SCAN response to a field in VASP, 4 runs (100 to 103 atoms): 1,468 to 1,722 s each on 16 vCPUs (AMD EPYC).", "r²SCAN+rVV10 force constants in VASP, 4 runs (100 to 103 atoms): 645 to 1,757 s each on 16 vCPUs (AMD EPYC).", "r²SCAN+rVV10 elastic constants in VASP, 6 runs (97 to 103 atoms): 614 to 2,223 s each on 16 vCPUs (AMD EPYC, Intel Xeon).", "HSE06 levels in VASP, 4 runs (100 to 103 atoms): 107 to 239 s each on 16 vCPUs (AMD EPYC, Intel Xeon).", "r²SCAN optical spectrum in VASP, 4 runs (100 to 103 atoms): 445 to 890 s each on 16 vCPUs (AMD EPYC)."]}